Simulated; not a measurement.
{"formula": "YMg8Zn4", "space_group": "I4/mmm", "property": "orbital make-up of the electronic states", "method": {"name": "r²SCAN, with Löwdin's projections of the states", "program": "our DFT code", "known_error": "In our tests on 61 crystals, our DFT code and VASP agreed within 0.05 eV on a centre and 1 point on a share nine times in ten, but another choice of orbitals often changes a share by 10 to 60% of itself, and typically moves a centre by 0.1 eV, or by 0.3 for an early metal's d and 0.7 for a metal's p."}, "notes": ["Our DFT code projects the states on free atoms' orbitals, made orthogonal by Löwdin's method, and our own script averages over energy, so counts and shares are approximate.", "A shell's centre is the mean energy of the middle 80% of its filled states, over all its element's atoms, and its marks are the means around their 10% and 90% points. Its count includes its share of the bonds, so a formally empty shell has one too.", "In our tests against measurement (in arXiv:1505.05245 and arXiv:2007.11150), r²SCAN put the d states of Zn and Cd 1.6 to 3.2 eV too high.", "Energies are from the Fermi level, and states are counted down to −17 eV. A shell may have gaps between its marks, so its centre is a mean and needn't be a level. Weight in a distant band can pull a mark far out, and the centre too.", "Densities of states are of both spins, and are converged to about 5%, except beside narrow peaks and in dips. Those at the Fermi level are averaged over about 0.1 eV, so beside a steep edge they take in its tail.", "The d shell of Y is wide enough to take in part of the neighbours' states, so its weight in the filled states and at the Fermi level can be too high."], "caution": "Some of these results are doubtful; see the notes after them.", "structure": {"cell": {"a": 9.681, "c": 5.472}, "sites": [["Y", "2a", 0, 0, 0], ["Mg", "8i", 0.3463, 0, 0], ["Mg", "8j", 0.2863, 0.5, 0], ["Zn", "8f", 0.25, 0.25, 0.25]], "relaxed_in": "r²SCAN", "starting_structure": "a calculated one from the Alexandria database"}, "values": {"filled_shells": {"Y 4d": {"electrons_per_atom": 3.0, "centre_eV": -1.36, "lower_mark_eV": -4.1, "upper_mark_eV": -0.3}, "Zn 3d": {"electrons_per_atom": 10.0, "centre_eV": -7.59, "lower_mark_eV": -7.8, "upper_mark_eV": -7.3}}, "states_at_the_fermi_level_per_eV_per_atom": 0.31, "mean_states_per_eV_per_atom_in_ranges_from_the_fermi_level": {"−1.5 to 0 eV": 0.41, "−0.3 to 0 eV": 0.31, "0 to 0.3 eV": 0.29, "0 to 1.5 eV": 0.36}, "shares_at_the_fermi_level_percent": {"Y 4d": 25, "the rest": 75}, "states_at_the_fermi_level_per_eV_per_atom_of_its_element": {"Y 4d": 0.99, "Zn 3d": 0.005}}, "ground_state": {"method": "r²SCAN", "program": "our DFT code", "energy_above_hull_meV_per_atom": 7, "magnetic_order": "none"}, "notes_on_the_results": {"notes": ["Within 1.5 eV of the Fermi level the density of states, per eV and atom and averaged over about 0.1 eV, is highest (0.54) at the upper end of that range. Within 1.5 eV of the Fermi level it is lowest (0.28) at +0.20 eV.", "The rest of the states lies in shells that aren't named, such as most elements' outer s, or in no orbital, as between the atoms. At the Fermi level it is so large that the named shells are a poor description. Most metals' empty p shells aren't projected on, so their neighbours' counts and shares take in part of that weight."]}, "run_times": {"this_property": ["Our DFT code, r²SCAN single point with density of states (13 atoms, 8×8×8 k-mesh, 14×14×14 k-mesh for the density of states): 31 s on 16 vCPUs (AMD EPYC)."]}}